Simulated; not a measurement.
{"formula": "ScCrBr6", "space_group": "P-31c", "property": "magnetic ground state among collinear orders", "method": {"name": "r²SCAN+U+rVV10 (U = 1 eV on Cr)", "program": "dft", "known_error": "On oxides and halides with a U in our tests, it told rightly whether a magnet has a net moment or is an antiferromagnet in 158 of 184, missed measured ordered moments by 0.3 μB on average, and gave an order to 10 of 11 that really have none. Its competing phases and elements may have used any of our builds. Put on one zero, their energies agreed within 0.13 meV per atom in nine of ten, but about one magnetic run in fifty ended in another state."}, "notes": ["The moments are spins alone, and a site's is that within a sphere whose radius is about 0.4 of its atom's shortest bond.", "In our tests on five chlorides and bromides, the gap in r²SCAN with a U was up to 1.5 eV too narrow."], "caution": "Some of these results are doubtful; see the notes after them.", "structure": {"cell": {"a": 6.495, "c": 12.47}, "sites": [["Sc", "2c", "1/3", "2/3", 0.25], ["Cr", "2a", 0, 0, 0.25], ["Br", "12i", 0.0096, 0.3195, 0.1314]], "relaxed_in": "r²SCAN+U+rVV10 (U = 1 eV on Cr)", "starting_structure": "a calculated one, made by putting other elements into a structure from the Materials Project or the Crystallography Open Database and relaxing it with the learned potential PET-OMat"}, "values": {"magnetic_order": "antiferromagnetic", "kind_of_order_is_decided_in_this_method": false, "net_moment_μB_per_formula_unit": 0.0, "site_moments_μB": {"Cr": [2.91, -2.91]}, "list_of_orders": [{"order": "the ground state's order (spins opposed in all of the Cr–Cr pairs at 6.23 Å and none at 6.50 Å)", "energy_meV_per_magnetic_atom": -0.4}, {"order": "spins opposed in half of the Cr–Cr pairs at 6.23 Å and none at 6.50 Å", "energy_meV_per_magnetic_atom": -0.2}, {"order": "parallel spins", "energy_meV_per_magnetic_atom": 0}, {"order": "spins opposed in all of the Cr–Cr pairs at 6.23 Å and 2/3 at 6.50 Å", "energy_meV_per_magnetic_atom": 1.3}]}, "ground_state": {"method": "r²SCAN+U+rVV10", "program": "dft", "energy_above_hull_meV_per_atom": 12}, "notes_on_the_results": {"notes": ["By their coarse meshes of k-points, the list's energies can be several meV off.", "The magnetic order is undecided, since the lowest states are too close to rank with confidence. One of them has a net moment of 3.0 μB per formula unit, and the values are for another. Spins are opposed in all of the Cr–Cr pairs at 6.23 Å and in none at 6.50 Å. The spins form alternating (001) layers, 6.2 Å apart. With its spins parallel, the net moment is 3.00 μB per formula unit, which counts the spin outside the spheres too.", "This is the lowest state found from 12 collinear starts. The list's distances and energies, per Cr, are from rougher runs with fewer k-points, on the structure relaxed from parallel spins. With the full k-points, and relaxed only where that promised a gain, this state lies 0.4 meV per Cr below parallel spins. Relaxing this order promised next to no gain, so its structure is the one to which the parallel start relaxed. The gap depends on the order: in r²SCAN+U+rVV10 and on the same k-points, another state, with a net moment of 3.0 μB per formula unit, has a gap that is 0.10 eV narrower. The list leaves out further states, from +1.3 up."]}}